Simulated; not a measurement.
{"material": "amorphous Ga₃₉Al₃₁Zn₃₀ oxide", "family": "amorphous oxide semiconductors", "design": {"base": "Zn", "second": "Ga", "second_percent": 39, "third": "Al", "third_percent": 31, "fourth": null, "fourth_percent": 0}, "nominal_atomic_percent": {"Al": 13.19, "Ga": 16.6, "O": 57.45, "Zn": 12.77}, "method": "The learned potential PET-MAD-S 1.6 cooled 6 melts of about 101 atoms (starting temperature 3000 to 3400 K) at 67 to 74 K/ps, with its pressure corrected to DFT's, to 45% of their starting temperature, and then to 300 K in a few ps. r²SCAN+rVV10 then relaxed each glass's atoms and volume at 0 K. Springs kept the hot anions from pairing. So fast a quench leaves more disorder than a real glass has, and the composition may really crystallise or unmix. VASP then calculated the cells in r²SCAN+rVV10 at one k-point, without spin. A cell counts as relaxed if no force is over 0.15 eV/Å. A learned potential proposes how the ions follow a strain or a field, and directions in which it slides are pinned. That can leave one cell's modulus a fifth too high. The moduli are Voigt's averages, an upper bound. Neighbours are counted within 1.32 times the cation's usual distance to its three nearest anions, and their means are over the cations. The mean bond length averages each kind of bond's median. The formation energy is from the elements' crystals and molecules, whose runs had their own cutoff and k-meshes, with no correction. The electrons' responses are plain r²SCAN's. The spectrum is of independent electrons on a finer mesh, with the empty bands raised by HSE06's shift. Tauc's line is fitted where α is 30,000 to 200,000 per cm, and no gap is given where it ends well below the cells' lowest transitions. The index is at 633 nm, from ε∞ in a finite field, with that spectrum's dispersion.", "check_against_measurements": {"summary": "Against measurements on dense films and bulk glasses of oxides and oxynitrides, this method's mean error, and its root-mean-square error in a change, were: density 1% low and 5% (45 cases); Young's modulus 18% low and 21% (29 cases); index 1% high and 3% (34 cases); dielectric constant κ 3% low and 37% (76 cases); Tauc gap 13% low and 23% (31 cases, and 1 with no value). Over amorphous materials of all sorts, they were 1% high and 2% for 50 bond lengths, and 1% high and 13% for 53 coordination numbers. No formation energy or thermal conductivity was compared.", "properties": {"density": {"bar": "met", "least_change_taken_as_resolved": "12%"}, "Young's modulus": {"bar": "missed, with an error in a change of 21% (23% among films), against a bar of 11% and 64% for predicting no change", "least_change_taken_as_resolved": "26%"}, "refractive index": {"bar": "missed, with an error in a change of 4.1% among films, against a bar of 3.5% and 19% for predicting no change", "least_change_taken_as_resolved": "7%"}, "dielectric constant κ": {"bar": "missed, with an error in a change of 37% (45% among films), against a bar of 15% and 90% for predicting no change", "least_change_taken_as_resolved": "57%"}, "mean bond length": {"bar": "missed, with an error in a change of 2.7% among films, against a bar of 2% and 22% for predicting no change", "least_change_taken_as_resolved": "4%"}, "mean coordination number": {"bar": "missed, with an error in a change of 13% (15% among films), against a bar of 10% and 69% for predicting no change", "least_change_taken_as_resolved": "17%"}}}, "density_g_per_cm3": {"mean": 4.649, "standard_error": 0.049, "cells": 6}, "youngs_modulus_gpa": {"mean": 108.279, "standard_error": 4.871, "cells": 6}, "refractive_index": {"mean": 1.834, "standard_error": 0.012, "cells": 4}, "static_dielectric_constant": {"mean": 11.15, "standard_error": 0.767, "cells": 4}, "mean_coordination": {"mean": 4.393, "standard_error": 0.044, "cells": 6}, "mean_bond_length_angstrom": {"mean": 1.885, "standard_error": 0.005, "cells": 6}, "formation_energy_ev_per_atom": {"mean": -2.29, "standard_error": 0.009, "cells": 6}, "reuss_lower_bound_on_youngs_modulus_gpa": 97.172, "neighbours": {"Al": {"O": {"number": 4.312, "median_distance_angstrom": 1.782}}, "Ga": {"O": {"number": 4.56, "median_distance_angstrom": 1.892}}, "O": {"Al": {"number": 0.994, "median_distance_angstrom": 1.782}, "Ga": {"number": 1.314, "median_distance_angstrom": 1.892}, "Zn": {"number": 0.945, "median_distance_angstrom": 1.986}}, "Zn": {"O": {"number": 4.26, "median_distance_angstrom": 1.986}}}, "notes_on_the_results": {"remarks": ["HSE06's highest filled and lowest empty levels at Γ, which may be a defect's, lie 3.70, 3.66, 3.66, 3.39 eV apart in the cells. It puts the six levels on each side of the gap 1.29 eV further apart, on average, than r²SCAN does.", "No Tauc gap is given, since the fitted line ends below the cells' lowest transitions.", "The cells' own indices are 1.840, 1.847, 1.800, 1.850, and those cells' mean density is 4.628 g/cm³."]}, "run_times": ["melt and quench on the learned potential PET-MAD-S 1.6 (with VASP's single points, to correct its pressure), 6 runs (99 to 101 atoms): 2,404 to 3,872 s each on 16 vCPUs (AMD EPYC, Intel Xeon).", "r²SCAN+rVV10 relaxation in VASP, 6 runs (99 to 101 atoms): 708 to 3,380 s each on 16 vCPUs (AMD EPYC).", "r²SCAN response to a field in VASP, 4 runs (101 atoms): 1,036 to 2,082 s each on 16 vCPUs (AMD EPYC, Intel Xeon).", "r²SCAN+rVV10 force constants in VASP, 4 runs (101 atoms): 1,312 to 2,398 s each on 16 vCPUs (AMD EPYC, Intel Xeon).", "r²SCAN+rVV10 elastic constants in VASP, 6 runs (99 to 101 atoms): 1,374 to 2,716 s each on 16 vCPUs (AMD EPYC, Intel Xeon).", "HSE06 levels in VASP, 4 runs (101 atoms): 216 to 400 s each on 16 vCPUs (AMD EPYC, Intel Xeon).", "r²SCAN optical spectrum in VASP, 4 runs (101 atoms): 1,554 to 2,169 s each on 16 vCPUs (AMD EPYC, Intel Xeon)."]}